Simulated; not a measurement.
{"formula": "Sc4NiGa", "space_group": "C2/c", "property": "Bader charges", "method": {"name": "r²SCAN, with Bader's analysis of the density", "program": "our DFT code", "known_error": "In our tests on over 100 crystals, our DFT code's and VASP's mean charges of an element differed by 0.01 e in the median, and by about 0.3 e at most, in perchlorates, where our DFT code's match a calculation with all the electrons."}, "notes": ["A Bader charge is not an oxidation state: in a salt it's usually smaller, and in an alloy it also counts how the atoms share the space.", "Our own script averages the atoms' charges, and gives any maximum of the density on a bond between two like atoms of a non-metal or metalloid to those atoms.", "Electrons between the atoms, as in an electride, count as an atom's unless the density has a maximum there."], "caution": "The crystal's structure or ground state is in some doubt; see the notes after the results.", "values": {"mean_charges_e": {"Sc": 1.21, "Ni": -2.28, "Ga": -2.55}, "mean_basin_volumes_Å3": {"Sc": 15.2, "Ni": 25.9, "Ga": 36.7}}, "structure": {"cell": {"a": 8.137, "b": 12.446, "c": 5.394, "beta": 115.27}, "sites": [["Sc", "8f", 0.1189, 0.1783, 0.0786], ["Sc", "8f", 0.2113, 0.4307, 0.3189], ["Ni", "4e", 0, 0.0026, 0.25], ["Ga", "4e", 0, 0.6296, 0.25]], "relaxed_in": "r²SCAN", "starting_structure": "a calculated one from the Alexandria database"}, "ground_state": {"method": "r²SCAN", "program": "our DFT code", "energy_above_hull_meV_per_atom": 99, "magnetic_order": "ferromagnetic", "kind_of_order_is_decided_in_this_method": false}, "notes_on_the_results": {"notes": ["The remaining notes are on the crystal's structure and ground state.", "The magnetic order is undecided, since the lowest states are too close to rank with confidence. DFT often gives a metal weak moments that the real one lacks, so this one's may not be real."]}, "run_times": {"this_property": ["Our DFT code, r²SCAN single point with Bader charges (12 atoms, 360 k-points, spin-polarised): 43 s on 16 vCPUs (AMD EPYC)."]}}